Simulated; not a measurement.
{"formula": "LaCuGa6", "space_group": "P4/mmm", "property": "Bader charges", "method": {"name": "r²SCAN, with Bader's analysis of the density", "program": "our DFT code", "known_error": "In our tests on over 100 crystals, our DFT code's and VASP's mean charges of an element differed by 0.01 e in the median, and by about 0.3 e at most, in perchlorates, where our DFT code's match a calculation with all the electrons."}, "notes": ["Sites are numbered by element in the order of the structure's list, and are given only where an element's atoms differ by 0.05 e or more.", "A Bader charge is not an oxidation state: in a salt it's usually smaller, and in an alloy it also counts how the atoms share the space.", "Our own script averages the atoms' charges, and gives any maximum of the density on a bond between two like atoms of a non-metal or metalloid to those atoms.", "Electrons between the atoms, as in an electride, count as an atom's unless the density has a maximum there."], "structure": {"cell": {"a": 4.406, "c": 7.636}, "sites": [["La", "1a", 0, 0, 0], ["Cu", "1b", 0, 0, 0.5], ["Ga", "2h", 0.5, 0.5, 0.1589], ["Ga", "4i", 0, 0.5, 0.3328]], "relaxed_in": "r²SCAN", "starting_structure": "a calculated one from the Alexandria database"}, "values": {"mean_charges_e": {"La": 1.46, "Cu": -0.37, "Ga": -0.18}, "charges_of_unlike_sites_e": {"Ga1": -0.44, "Ga2": -0.05}, "mean_basin_volumes_Å3": {"La": 22.9, "Cu": 14.8, "Ga": 18.4}}, "ground_state": {"method": "r²SCAN", "program": "our DFT code", "energy_above_hull_meV_per_atom": 0, "magnetic_order": "none"}, "run_times": {"this_property": ["Our DFT code, r²SCAN single point with Bader charges (8 atoms, 576 k-points): 25 s on 4 vCPUs (AMD EPYC)."]}}